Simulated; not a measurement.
{"formula": "ZnGaAlO4", "space_group": "Imma", "property": "doping limits", "method": {"name": "r²SCAN supercells of the charged native defects, at one k-point, corrected for their size, and set against HSE06's band edges", "program": "VASP 6.6.1, with our DFT code for the band edges and the permittivity, and pydefect 0.10.1 for the correction", "known_error": "Where two crystals' limits differed by 0.75 eV or more, the one with the lower value had reached the higher measured carrier density in 26 of 26 p-type pairs, mostly against three oxides, and 36 of 47 n-type ones, and in wide gaps the limits can be too hopeful by 0.7 eV or more."}, "notes": ["The limits are from vacancies of Zn, Ga, Al and O; interstitial Zn, Ga, Al and O; the antisites O on Zn, O on Ga, O on Al, Zn on O, Ga on O, Ga on Zn, Al on O, Al on Zn, Zn on Ga, Zn on Al and Ga on Al. Net charges are in brackets, with any spin. With its electrons paired, each is taken at its usual charges, or, if it has none, at growing charges of both signs, up to one that is too great for it, and beyond 4 only as far as its ions' full charges lead. Unpaired electrons are tried where one of those states has a level for them. A listed state needn't be the defect's stable one anywhere in the gap, and at a high charge may include carriers that the host traps beside it. The supercell has 84 atoms, and its images lie 10.0 Å apart. There, at one mean-value k-point, away from Γ, VASP relaxed 145 defect structures with PBEsol, and then, with r²SCAN, each defect's best at each charge that it held. A relaxation stops, often at its first step in the second functional, once it is predicted to gain under 4 meV more in the first or 8 meV in the second, and that gain is counted. One that runs out of steps may have up to 50 meV left. The size correction (after Kumagai and Oba) uses a static permittivity of 9.4 to 9.7 by axis.", "A limit is the Fermi level at which the first of these native defects costs nothing, and says nothing of whether a dopant dissolves or is shallow.", "The remaining notes are on the crystal's structure and ground state.", "The gap in r²SCAN is typically 20 to 30% too narrow, by our tests."], "caution": "Some of these results are doubtful; see the notes after them.", "structure": {"cell": {"a": 5.76, "b": 5.835, "c": 8.22}, "sites": [["Zn", "4e", 0, 0.25, 0.6266], ["Ga", "4a", 0, 0, 0], ["Al", "4c", 0.25, 0.25, 0.25], ["O", "8h", 0, 0.0309, 0.2414], ["O", "8i", 0.2298, 0.25, 0.0176]], "relaxed_in": "r²SCAN", "starting_structure": "a calculated one from the Alexandria database"}, "values": {"host_band_gap_eV": 5.1, "p_type_limit_above_valence_band_eV": 2.03, "n_type_limit_below_conduction_band_eV": 0.21, "growth_for_these_limits": "the best for each doping"}, "ground_state": {"method": "r²SCAN", "program": "our DFT code", "energy_above_hull_meV_per_atom": 8, "magnetic_order": "none"}, "notes_on_the_results": {"notes": ["Aligned by the mean electrostatic potential, HSE06's valence-band top lies 0.88 eV below r²SCAN's, and its conduction-band bottom 0.29 eV above r²SCAN's, whose gap is 3.93 eV with the supercell's settings. The chemical potentials are bounded by the crystal's competing phases, calculated in our DFT code with r²SCAN at 0 K, and by O₂ at 1000 K and 1 bar, with free energies from CODATA and the NIST-JANAF tables. Any lower form of its own formula is ignored. These energies put the crystal 8 meV per atom above its competing phases of other formulas, which is within the functional's error, so it is taken as level with them, which narrows the chemical potentials' range or fixes them.", "p-type limit: 2.03 eV, counted from the valence-band top into the gap. With the Fermi level there, Ga on Zn (+) costs nothing. This is with chemical potentials, counted from the elements at 0 K, of −2.17 eV for Zn, −3.76 eV for Ga, −6.85 eV for Al and −1.10 eV for O, in equilibrium with O₂ gas at 1000 K and 1 bar, solid ZnAl₂O₄ from the Materials Project, solid ZnGa₂O₄ from the Materials Project and solid ZnO from the Materials Project.", "In that growth, with the Fermi level at the valence-band top, the formation energies, in the order in which the donors would pin it, are −2.03 eV for Ga on Zn (+), −1.75 eV for Al on Zn (+), −1.42 eV for the O vacancy (2+), −1.10 eV for interstitial Al (3+), −1.66 eV for Al on O (5+), −1.30 eV for Zn on O (4+), −0.90 eV for interstitial Ga (3+), −0.49 eV for interstitial Zn (2+), −1.10 eV for Ga on O (5+), 0.53 eV for Ga on O (4+, spin 1/2), 0.59 eV for Zn on O (3+, spin 1/2), 0.81 eV for Al on O (4+, spin 1/2), 1.51 eV for Ga on O (3+), 2.57 eV for Al on O (3+), 2.31 eV for Zn on O (2+), 2.74 eV for interstitial Ga (2+, spin 1/2), 1.49 eV for the O vacancy (+, spin 1/2), 4.37 eV for O on Zn (2+), 5.67 eV for Ga on O (2+, spin 1/2), 6.77 eV for Al on O (2+, spin 1/2), 4.77 eV for interstitial Zn (+, spin 1/2), 5.02 eV for O on Zn (+, spin 1/2), 6.32 eV for O on Al (+, spin 1), 6.53 eV for O on Ga (+, spin 1), 6.73 eV for interstitial Ga (+), 9.52 eV for Ga on O (+) and 12.25 eV for Al on O (+). Ga on Zn (+) has 4 O at 1.87 Å, where Zn had 4 O at 1.96 Å.", "n-type limit: 0.21 eV, counted from the conduction-band bottom into the gap. With the Fermi level there, Zn on Al (−) and Zn on Ga (−) cost nothing. This is with chemical potentials, counted from the elements at 0 K, of −0.29 eV for Zn, −0.18 eV for Ga, −3.28 eV for Al and −3.36 eV for O, in equilibrium with solid ZnAl₂O₄ from the Materials Project, solid ZnGa₂O₄ from the Materials Project, solid GaO from our own calculations and solid Ga₂O₃ from the Materials Project. The limit depends on how stable solid GaO really is, for which only a predicted structure was used.", "In that growth, with the Fermi level at the conduction-band bottom, the formation energies, in the order in which the acceptors would pin it, are −0.21 eV for Zn on Al (−), −0.21 eV for Zn on Ga (−), 0.16 eV for the Zn vacancy (2−), 0.42 eV for the Al vacancy (3−), 0.61 eV for the Ga vacancy (3−), 6.45 eV for O on Al (5−), 6.60 eV for O on Ga (5−), 3.00 eV for the Ga vacancy (2−, spin 1/2), 3.02 eV for the Al vacancy (2−, spin 1/2), 6.22 eV for O on Al (4−, spin 1/2), 6.34 eV for O on Ga (4−, spin 1/2), 4.15 eV for interstitial O (2−), 6.26 eV for O on Ga (3−), 6.33 eV for O on Al (3−), 5.65 eV for O on Zn (2−), 11.42 eV for Zn on O (4−), 2.93 eV for Ga on Zn (−), 8.79 eV for Ga on O (3−), 9.68 eV for Zn on O (3−, spin 1/2), 7.72 eV for O on Al (2−, spin 1/2), 7.84 eV for Ga on O (2−, spin 1/2), 7.90 eV for O on Ga (2−, spin 1/2), 8.47 eV for Zn on O (2−), 12.91 eV for Al on O (3−), 4.32 eV for the Zn vacancy (−, spin 1/2), 4.98 eV for interstitial O (−, spin 1/2), 11.96 eV for Al on O (2−, spin 1/2), 7.58 eV for Ga on O (−), 7.90 eV for O on Zn (−, spin 1/2), 7.95 eV for Zn on O (−, spin 1/2), 10.23 eV for O on Al (−), 10.71 eV for O on Ga (−) and 11.13 eV for Al on O (−). Where a defect costs more at a greater charge, by these energies it never takes that charge with the Fermi level in the gap. Zn on Al (−) has 6 O at 2.06 to 2.09 Å, where Al had 6 O at 1.92 Å.", "HSE06 often falls short in a gap this wide. DD-RSH-CAM, a hybrid whose exact exchange follows the crystal's screening in r²SCAN, puts the band edges 6.8 eV apart, by our DFT code and without spin–orbit coupling. In oxides that is often 0.5 eV or more too wide. With its edges in place of HSE06's, the same defects would give a p-type limit of 3.31 eV and an n-type limit of 0.60 eV. In our tests on four oxides and nitrides, published n-type limits lay within about 0.2 eV of DD-RSH-CAM's, and three p-type ones between the two hybrids'.", "O on Zn (4+), O on Zn (3+), O on Ga (3+), O on Ga (2+), O on Al (3+) and O on Al (2+) are left out, since each doesn't hold that charge here, and takes electrons from the valence band or from distant atoms. O on Zn (4−), O on Zn (3−), Ga on Al (2−) and Ga on Al (−) are left out, since each doesn't hold that charge here, and gives electrons to the conduction band or to distant atoms. Whether a defect holds a charge was tested only in PBEsol or r²SCAN, so a state that is left out might be held with the Fermi level between r²SCAN's band edge and HSE06's. The n-type limit lies beyond r²SCAN's own band edge, so such a state could pin the Fermi level sooner. A hole or an electron in a wide orbital that is made of a band's own states is taken to move with that band's edge from r²SCAN to HSE06. The formation energies above include that change, which is 0.29 eV for interstitial Zn (+, spin 1/2), 0.88 eV for the Zn vacancy (−, spin 1/2) and 0.57 eV for Ga on Zn (−)."]}, "run_times": {"this_property": ["Our DFT code, r²SCAN single point (14 atoms, 4×4×4 k-mesh): 5 s on 4 vCPUs (Intel Xeon 6975P-C).", "Our DFT code, HSE06 single point with band energies (14 atoms, 48 k-points, bands at 2 k-points): 25 s on 16 vCPUs (Intel Xeon).", "Our DFT code, r²SCAN single point with band energies (14 atoms, 5×5×5 k-mesh, bands at 4 k-points): 9 s on 4 vCPUs (Intel Xeon 6975P-C).", "Our DFT code, r²SCAN DFPT Γ-point phonons, permittivity and Born charges with their ground state (14 atoms, 4×4×4 k-mesh, further k-points of its own for the field's response): 63 s on 4 vCPUs (Intel Xeon 6975P-C).", "pydefect, finite-size charge corrections, 207 runs: 1 to 5 s each on 4 vCPUs (AMD EPYC), summing to 8.6 min.", "Our DFT code, r²SCAN DFPT permittivity and Born charges with their ground state (14 atoms, 4×4×4 k-mesh, further k-points of its own for the field's response): 10 s on 16 vCPUs (AMD EPYC).", "Our DFT code, RPA@r²SCAN dielectric matrix at one q-point with its ground state (14 atoms, 4 k-points, 1,240 empty bands, 150 eV screening cutoff): 10 s on 16 vCPUs (AMD EPYC).", "Our DFT code, DD-RSH-CAM single point (14 atoms, 48 k-points): 13 s on 16 vCPUs (AMD EPYC 9R45).", "Our DFT code, DD-RSH-CAM's screened stand-in single point with band energies (14 atoms, 48 k-points, bands at 2 k-points): 32 s on 16 vCPUs (Intel Xeon).", "Its runs, timed or not, include those on the perfect crystal, and any on an element, but not those behind its hull of competing phases."]}}